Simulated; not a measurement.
{"formula": "Fr2RbPbF6", "space_group": "Fm-3m", "property": "refractive index and optical absorption", "method": {"name": "r²SCAN by independent particles, moved to HSE06's gap, without excitons, local fields, phonons or spin–orbit coupling", "program": "dft", "known_error": "We have no test on magnets, and in our tests on 54 other crystals with direct gaps over 1.2 eV, it missed the refractive index measured below the gap by 3% on average."}, "notes": ["The onsets share the error of HSE06's gap. We have no test on such magnets, and in our tests on 44 magnetic insulators of 3d metals HSE06 missed the measured gap by 0.7 eV on average.", "The remaining notes are on the crystal's structure and ground state.", "Nearly all the compounds of Fr from which the hull is built are copies of like elements' compounds, so a missing competing phase is likelier than usual.", "r²SCAN can choose the wrong magnetic order, or give one to a crystal that really has none."], "caution": "Some of these results are doubtful; see the notes after them.", "structure": {"cell": {"a": 9.797}, "sites": [["Fr", "8c", 0.25, 0.25, 0.25], ["Rb", "4a", 0, 0, 0], ["Pb", "4b", 0.5, 0.5, 0.5], ["F", "24e", 0.2718, 0, 0]], "relaxed_in": "r²SCAN", "starting_structure": "a guess, made by putting other elements into another crystal's structure, with its cell estimated from like compounds, by learned potentials and a fit to DFT's volumes"}, "values": {"refractive_index_at_long_wavelengths": 1.66, "electronic_permittivity": 2.77, "refractive_index_at_589_nm": 1.53, "abbe_number": null, "onset_of_direct_absorption_at_1_per_μm_eV": 1.53, "onset_above_band_gap_eV": 0.1, "onset_of_direct_absorption_at_10_per_μm_eV": 1.53, "direct_absorption_at_589_nm_per_μm": 0, "efficiency_of_an_ideal_solar_cell_0.5_μm_thick_by_direct_absorption_percent": 4.3}, "ground_state": {"method": "r²SCAN", "program": "dft", "energy_above_hull_meV_per_atom": 30, "magnetic_order": "antiferromagnetic", "kind_of_order_is_decided_in_this_method": false}, "notes_on_the_results": {"notes": ["Every transition is moved up by 0.86 eV, which makes the least direct gap 1.53 eV, as in HSE06. The band gap in HSE06 is 1.43 eV, and without phonons nothing is absorbed between the two.", "The transition across r²SCAN's least direct gap is weak: its Kane energy 2|p|²/m is 0.14 eV, as a mean over polarisations. No transition at that point up to 3.0 eV higher has a mean Kane energy of 1 eV. But absorption is strong just above that gap, so the transition across the least direct gap doesn't describe the edge.", "Up to 9 eV, the mean ε₂, smoothed by 0.1 eV, has peaks of 2.0 at 4.8 eV, 3.9 at 6.0 eV and 0.80 at 6.9 eV.", "The mean index rises by 0.1368 from 656 to 486 nm, for an Abbe number of 3.9, which doesn't count, since the crystal absorbs at or near those wavelengths.", "Sunlight (AM1.5G) offers 31.7 mA/cm² above the band gap of 1.43 eV, of which a film 500 nm thick on a mirror, with no reflection at its front, absorbs 4.3 by direct transitions. With only the radiative loss of a perfect absorber with that gap, a film's efficiency would be 4.3%. That is as uncertain as the absorption near the edge.", "The shift exceeds the gap that it corrects, so the strength of the absorption near the edge is uncertain. Where that absorption is strong, the index is uncertain too, even at long wavelengths. In a magnet one shift for all transitions is crude, and those within an ion's own shell, which colour many such crystals, are missing. Its magnetic order, with its orbitals, has less symmetry than the given structure, and so adds to any difference between polarisations. Domains, or warmth, would average that part out. If p, d or f levels of Pb form a band edge, spin–orbit coupling mixes them, which can brighten a weak or forbidden transition, though not one that parity forbids.", "The order of its spins splits polarisations that the given structure makes alike, so the spread of the onsets is unsure, and the birefringence may owe something to that order.", "The remaining notes are on the crystal's structure and ground state.", "The magnetic order is undecided, since the lowest states are too close to rank with confidence.", "The gap depends on the order: in r²SCAN and on the same k-points, another state, with a net moment of 1.0 μB per formula unit, has a gap that is 0.35 eV narrower.", "Where a spin is spread over several atoms, as here, the gap in r²SCAN was typically about half of HSE06's in our tests.", "By the formula's charges, its Pb has a partly filled s shell, so in the real crystal those ions may split into two valences, and have no moments. In our tests the lowest forms of BaBiO₃, SrBiO₃ and BiO₂ had two Bi sites and no moments."]}, "run_times": {"this_property": ["HSE06 single point with band energies (20 atoms, 16 k-points, bands at 3 k-points, spin-polarised): 35 s on 32 vCPUs (AMD EPYC).", "r²SCAN single point with independent-particle optics, 2 runs (20 atoms, 108 k-points, spin-polarised): 33 s (1 k-point for the optics, 30 empty bands) and 15 min (87 empty bands, k·p interpolation between the k-points) on 16 vCPUs (Intel Xeon).", "Together these used 4.5 vCPU-hours."]}}